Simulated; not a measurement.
{"formula": "K2LaYS4", "space_group": "P2/m", "property": "refractive index and optical absorption", "method": {"name": "r²SCAN+rVV10 by independent particles, moved to HSE06's gap, without excitons, local fields, phonons or spin–orbit coupling", "program": "dft", "known_error": "In our tests on 54 crystals with direct gaps over 1.2 eV, it missed the refractive index measured below the gap by 3% on average, while Abbe numbers were about a quarter too high, and absorption near the edge was often only half the measured."}, "notes": ["r²SCAN+rVV10 misplaces the f levels of La, so the transitions from or to them are unreliable.", "The onsets share the error of HSE06's gap. In our tests on 150 semiconductors to which it gave 1 to 4 eV, HSE06 missed the measured gap by 0.3 eV on average, and was up to about 1 eV too narrow in ionic ones.", "The remaining notes are on the crystal's structure and ground state.", "The gap in r²SCAN+rVV10 is typically 20 to 30% too narrow, by our tests."], "structure": {"cell": {"a": 7.192, "b": 4.148, "c": 7.65, "beta": 108.21}, "sites": [["K", "1a", 0, 0, 0], ["K", "1e", 0.5, 0.5, 0], ["La", "1f", 0, 0.5, 0.5], ["Y", "1g", 0.5, 0, 0.5], ["S", "2m", 0.2485, 0, 0.7102], ["S", "2n", 0.2752, 0.5, 0.2941]], "relaxed_in": "r²SCAN+rVV10", "starting_structure": "a calculated one from the Alexandria database"}, "values": {"refractive_index_at_long_wavelengths": 2.14, "electronic_permittivity": 4.59, "refractive_index_at_589_nm": 2.24, "refractive_index_at_589_nm_by_polarisation": {"perpendicular to the ab plane": 2.15, "along b": 2.28, "along a": 2.29}, "birefringence_at_long_wavelengths": 0.109, "birefringence_at_589_nm": 0.136, "abbe_number": 15, "onset_of_direct_absorption_at_1_per_μm_eV": 3.65, "onset_above_band_gap_eV": 0.33, "onset_of_direct_absorption_at_10_per_μm_eV": 3.9, "direct_absorption_at_589_nm_per_μm": 0, "efficiency_of_an_ideal_solar_cell_0.5_μm_thick_by_direct_absorption_percent": 0.7}, "ground_state": {"method": "r²SCAN+rVV10", "program": "dft", "energy_above_hull_meV_per_atom": 11, "magnetic_order": "none"}, "notes_on_the_results": {"notes": ["Every transition is moved up by 0.57 eV, which makes the least direct gap 3.34 eV, as in HSE06. That is also its band gap, to within 0.02 eV.", "The transition across r²SCAN+rVV10's least direct gap, at Γ, is weak: its Kane energy 2|p|²/m is 0.02 eV, as a mean over polarisations. That is summed over the 2 transitions within about 0.03 eV of the lowest. The first transition at that point whose mean Kane energy is 1 eV or more lies 0.54 eV higher.", "Direct absorption that is under 1 per μm, but can still matter in a thick piece, begins at the least direct gap of 3.34 eV.", "Some polarisation reaches 1 per μm at 3.59 eV, and at 3.74 eV all of them do, a spread of 0.14 eV. The first polarisation lies along b and the last perpendicular to the ab plane, 90° apart.", "Up to 10 eV, the mean ε₂, smoothed by 0.1 eV, has peaks of 5.4 at 4.5 eV, 4.7 at 5.3 eV and 7.2 at 7.3 eV."]}, "run_times": {"this_property": ["HSE06 single point with band energies (8 atoms, 50 k-points, bands at 7 k-points): 12 s on 16 vCPUs (Intel Xeon).", "r²SCAN+rVV10 single point with independent-particle optics (8 atoms, 80 k-points, 89 bands, k·p interpolation between the k-points): 57 s on 4 vCPUs (Intel Xeon).", "r²SCAN+rVV10 single point with independent-particle optics (8 atoms, 80 k-points, 1 k-point for the optics, 35 empty bands): 29 s on 4 vCPUs (Intel Xeon).", "Together these used 8.9 vCPU-minutes."]}}